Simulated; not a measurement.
{"material": "amorphous Si₅₀La₂₁Ti₁₉Al₁₀ oxide", "nominal_atomic_percent": {"Al": 3.51, "La": 7.38, "O": 64.85, "Si": 17.57, "Ti": 6.68}, "how_its_cells_were_made": "The learned potential PET-MAD-S 1.6 cooled 6 melts of about 100 atoms (starting temperature 3800 to 4300 K) at 84 to 95 K/ps, with its pressure corrected to DFT's, to 45% of their starting temperature, and then to 300 K in a few ps. VASP, in r²SCAN+rVV10 without spin, then relaxed each glass's atoms and volume at 0 K. Springs kept the hot anions from pairing. So fast a quench leaves more disorder than a real glass has, and the composition may really crystallise or unmix.", "cell": "Number 6 of 6. One cell's values scatter about the glass's.", "atoms_in_the_cell": {"Al": 4, "La": 8, "O": 66, "Si": 18, "Ti": 6}, "structure": {"method": "A learned potential's quench, last relaxed in r²SCAN+rVV10 by our DFT code.", "cubic_cell_side_angstrom": 11.194, "positions_angstrom": {"Al": [[10.33, 2.56, 1.22], [4.56, 8.45, 3.01], [2.45, 6.56, 7.52], [0.8, 9.97, 0.28]], "La": [[7.39, 5.49, 7.79], [5.01, 7.88, 10.37], [6.58, 8.76, 5.73], [5.03, 3.21, 2.07], [5.36, 0.58, 7.93], [1.72, 9.89, 5.2], [10.86, 4.06, 7.29], [2.88, 1.64, 10.64]], "O": [[10.73, 1.74, 2.69], [0.92, 11.14, 9.78], [6.79, 9.77, 7.99], [0.56, 2.14, 0.15], [5.24, 10.44, 1.37], [4.38, 9.82, 9.23], [6.03, 2.99, 4.05], [6.79, 2.46, 0.93], [10.22, 4.25, 1.4], [10.34, 10.81, 0.31], [8.01, 10.47, 10.29], [0.35, 7.87, 4.05], [8.37, 10.07, 5.61], [4.58, 3.53, 8.07], [5.52, 1.21, 10.1], [6.35, 0.44, 3.6], [7.64, 7.93, 9.64], [3.7, 1.27, 1.75], [0.24, 5.88, 10.89], [3.87, 5.52, 6.38], [8.25, 7.47, 6.84], [1.24, 5.39, 4.48], [9.62, 5.9, 8.34], [3.43, 9.84, 3.05], [1.72, 6.79, 2.22], [0.62, 8.52, 10.56], [6.87, 1.53, 6.06], [2.14, 4.73, 7.82], [2.54, 10.54, 0.59], [9.18, 1.96, 11.1], [2.4, 0.77, 4.72], [10.38, 6.8, 1.95], [5.34, 5.75, 9.33], [0.45, 2.61, 5.25], [2.62, 6.84, 10.77], [10.87, 8.79, 6.33], [1.93, 7.33, 6.02], [2.14, 9.6, 7.86], [8.51, 1.96, 4.08], [3.14, 4.97, 1.5], [9.49, 1.21, 6.46], [9.01, 8.58, 0.59], [2.38, 3.1, 3.47], [8.81, 6.03, 0.0], [6.7, 3.65, 9.61], [2.84, 0.93, 8.37], [4.2, 5.12, 3.89], [6.61, 7.36, 0.72], [4.2, 3.62, 10.72], [8.47, 3.54, 7.02], [6.22, 9.07, 3.24], [4.12, 7.52, 1.56], [0.6, 9.23, 1.91], [4.38, 7.58, 4.53], [10.9, 2.34, 8.76], [1.05, 6.92, 8.55], [7.92, 10.67, 1.71], [9.45, 9.39, 8.29], [10.75, 10.93, 4.66], [0.54, 0.09, 7.05], [6.23, 6.18, 5.65], [3.01, 2.97, 6.0], [3.78, 7.59, 8.08], [7.7, 1.4, 8.49], [10.65, 6.21, 6.07], [4.39, 9.8, 6.56]], "Si": [[1.57, 11.1, 8.25], [3.64, 10.85, 1.77], [7.99, 9.45, 8.98], [10.21, 5.69, 0.76], [2.02, 2.28, 4.88], [5.15, 4.16, 9.55], [3.71, 9.2, 7.9], [1.05, 7.07, 10.14], [8.87, 10.18, 0.48], [8.18, 1.94, 7.05], [3.41, 4.08, 7.07], [6.49, 10.49, 2.46], [2.91, 6.53, 1.15], [4.75, 6.09, 5.09], [8.02, 7.43, 0.02], [6.96, 1.76, 4.4], [0.67, 6.76, 5.19], [0.37, 7.77, 2.44]], "Ti": [[9.93, 10.41, 6.35], [10.67, 1.31, 10.14], [7.12, 2.01, 10.46], [10.28, 1.47, 4.38], [2.46, 4.86, 3.29], [9.91, 7.51, 7.41]]}}, "density": {"method": "The volume that VASP's r²SCAN+rVV10 gave after the learned potential's quench.", "known_error": "It was 4% from the measured density (root mean square) in 45 oxide glasses and dense films.", "g_per_cm3": 3.63}, "thermal_conductivity": {"method": "Calculated by the harmonic theory of Allen and Feldman, in r²SCAN+rVV10 without spin, by our plane-wave PAW DFT code. That relaxed the cell's atoms again at its volume, to 0.003 eV/Å, and found its force constants by perturbation theory, at 500 eV and Γ. They were interpolated to 4×4×4 wavevectors, with the long-ranged forces of the Born charges. A mode's diffusivity sums its couplings to the others by the heat flux, and we gave that sum's delta function a Gaussian's standard deviation of 1.3 meV, which is four spacings of the lower half of the modes. The modes have Bose–Einstein statistics, and the structure is frozen at every temperature. Anharmonicity, the long free paths of sound waves, any electrons' heat and a film's interfaces are left out.", "known_error": "It usually reads low, and it failed its check on films. For about 55 bulk oxide glasses at room temperature, it gave a median 0.8 of the measured value, and 0.65 to 1.1 for eight in ten. About a quarter of those were measured as diffusivities, which we multiplied by our own heat capacities. For 19 oxide and nitride films the median was 0.8 too, but that range was 0.5 to 1.6, and it predicted the changes between one laboratory's films no better than assuming none. In–Zn and In–Ga–Zn oxides read 0.45 to 0.75, and no oxide of Hf or Zr could be checked. Other temperatures are nearly unchecked, and the cold values can be much lower still, as Si₃N₄'s was at 100 K.", "at_300_k_w_per_m_k": 0.668, "along_x_y_and_z_at_300_k_w_per_m_k": [0.652, 0.657, 0.695], "by_temperature_w_per_m_k": {"100 K": 0.348, "150 K": 0.472, "200 K": 0.559, "250 K": 0.622, "300 K": 0.668, "400 K": 0.731, "500 K": 0.77, "600 K": 0.795}}, "dielectric_response": {"method": "Perturbation theory in r²SCAN+rVV10 by our DFT code, on a shifted 2×2×2 mesh, with the ions' part from the harmonic modes at Γ. One soft mode can dominate that part in a cell.", "known_error": "These weren't themselves checked against measurements. In 356 oxide cells both constants were a median 2% above those of a method in VASP, whose static constant erred by about 25% against measured oxides. That one was 1.6 to 1.8 times too high for five of nine films with much La or Zr, and only 0.4 to 0.6 of the four highest measured constants, those of Nb₂O₅, SrTa₂O₆, LaLuO₃ and a bismuth borate.", "electronic_dielectric_constant": 3.07, "static_dielectric_constant": 10.2, "mean_born_charges_e": {"Al": 2.94, "La": 4.03, "O": -1.94, "Si": 3.26, "Ti": 4.18}}, "run_times": ["r²SCAN+rVV10 relaxation, perturbation theory with a field and Allen–Feldman sums in our DFT code (102 atoms): 491 s on 16 vCPUs (AMD EPYC)."]}